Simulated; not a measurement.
{"formula": "Zr2TaRu5B2", "space_group": "P4/mbm", "property": "electric field gradients and quadrupole couplings", "method": {"name": "r²SCAN", "program": "dft", "known_error": "In our tests on 74 crystals, 83 quadrupole couplings of various elements lay typically 10% from the measured ones, and within 25% four times in five, though small ones can be far off."}, "notes": ["The gradients are for atoms at rest. Vzz is the tensor's principal value of largest size. A coupling is the size of eQVzz/h, for the isotope's tabulated quadrupole moment Q (Stone, IAEA, INDC(NDS)-0833, 2021). A site's number counts its element's sites in the structure's order.", "Spin–orbit coupling is left out, which can move the gradients at and beside Ta. In our tests it moved some heavy elements' by next to nothing, and Bi's in Bi₂Se₃ by over half."], "caution": "Some of these results are doubtful; see the notes after them.", "structure": {"cell": {"a": 9.447, "c": 3.093}, "sites": [["Zr", "4g", 0.1756, 0.6756, 0], ["Ta", "2a", 0, 0, 0], ["Ru", "2c", 0, 0.5, 0.5], ["Ru", "8j", 0.0706, 0.218, 0.5], ["B", "4g", 0.379, 0.879, 0]], "relaxed_in": "r²SCAN", "starting_structure": "a calculated one from the Alexandria database"}, "values": {"sites": {"Zr": {"Vzz_1e21_V_per_m2": 4.75, "asymmetry": 0.5, "isotope": "91Zr", "quadrupole_coupling_size_MHz": 20.2, "highest_NQR_line_MHz": 5.8}, "Ta": {"Vzz_1e21_V_per_m2": -2.79, "asymmetry": 0.0, "isotope": "181Ta", "quadrupole_coupling_size_MHz": 213, "highest_NQR_line_MHz": 45.7}, "Ru1": {"Vzz_1e21_V_per_m2": -8.11, "asymmetry": 0.81, "isotope": "101Ru", "quadrupole_coupling_size_MHz": 90.2, "highest_NQR_line_MHz": 24.6}, "Ru2": {"Vzz_1e21_V_per_m2": -2.72, "asymmetry": 0.83, "isotope": "101Ru", "quadrupole_coupling_size_MHz": 30.3, "highest_NQR_line_MHz": 8.25}, "B": {"Vzz_1e21_V_per_m2": 0.02}}}, "ground_state": {"method": "r²SCAN", "program": "dft", "energy_above_hull_meV_per_atom": 0, "magnetic_order": "none"}, "notes_on_the_results": {"notes": ["By Löwdin's projections, B's p orbital along the axis of Vzz holds 0.88 electrons, and the two across it 0.87 each on average. These counts move charge from anions to cations, so they compare only between sites with like neighbours, and to about 0.03 electron. In our tests an imbalance of under 0.2 electron followed the gradient poorly.", "At Zr, Ta, Ru1 and Ru2, a coarser mesh of k-points may change the gradient by up to a quarter, or by 0.04 × 10²¹ V/m² where it is small.", "At B the asymmetry comes out as 0.49, with Vzz at right angles to c, and 11B's coupling and highest NQR line as 0.024 and 0.012 MHz. Only Vzz is given as a value, and it shows only that the gradient is near zero, since in a metal so small a one may be mostly the k-mesh's noise.", "Where the asymmetry is near 1, Vzz's sign and axis say little."]}, "run_times": {"this_property": ["r²SCAN single point with electric field gradients, 2 runs (20 atoms): 13 s (324 k-points) and 17 s (650 k-points) on 16 vCPUs (AMD EPYC).", "r²SCAN single point (20 atoms, 324 k-points): 18 s on 16 vCPUs (AMD EPYC).", "Together these used 13 vCPU-minutes."]}}